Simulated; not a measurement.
{"formula": "Na4Ag2BiAs", "space_group": "Amm2", "property": "refractive index and optical absorption", "method": {"name": "r²SCAN by independent particles, moved to HSE06's gap, without excitons, local fields, phonons or spin–orbit coupling", "program": "dft", "known_error": "In our tests on 54 crystals with direct gaps over 1.2 eV, it missed the refractive index measured below the gap by 3% on average, while Abbe numbers were about a quarter too high, and absorption near the edge was often only half the measured."}, "notes": ["If p, d or f levels of Bi form a band edge, spin–orbit coupling mixes them, which can brighten a weak or forbidden transition, though not one that parity forbids, and can shrink the spread between polarisations.", "The onsets share the error of HSE06's gap. In our tests on 56 compounds of Tl, Pb or Bi, HSE06 without spin–orbit coupling missed the measured gap by 0.5 eV on average, and was usually too wide.", "Coordinates of k are in the reciprocal axes of the conventional cell.", "The remaining notes are on the crystal's structure and ground state.", "With spin–orbit coupling a gap in r²SCAN is usually too narrow, so it needn't be nearer the real one than the gap without."], "caution": "Some of these results are doubtful; see the notes after them.", "structure": {"cell": {"a": 5.679, "b": 9.107, "c": 7.757}, "sites": [["Na", "4d", 0, 0.1721, 0], ["Na", "4e", 0.5, 0.1844, 0.2951], ["Ag", "4c", 0.2512, 0, 0.6744], ["Bi", "2a", 0, 0, 0.3662], ["As", "2b", 0.5, 0, 0.9481]], "relaxed_in": "r²SCAN", "starting_structure": "a calculated one from the Open Quantum Materials Database"}, "values": {"refractive_index_at_long_wavelengths": 3.32, "electronic_permittivity": 11.0, "refractive_index_at_589_nm": 4.12, "refractive_index_at_589_nm_by_polarisation": {"along a": 3.53, "along b": 3.56, "along c": 5.21}, "birefringence_at_long_wavelengths": 0.777, "birefringence_at_589_nm": 1.677, "abbe_number": null, "onset_of_direct_absorption_at_1_per_μm_eV": 1.4, "onset_above_band_gap_eV": 0.37, "onset_of_direct_absorption_at_10_per_μm_eV": 1.56, "direct_absorption_at_589_nm_per_μm": 33, "efficiency_of_an_ideal_solar_cell_0.5_μm_thick_by_direct_absorption_percent": 25.2}, "ground_state": {"method": "r²SCAN", "program": "dft", "energy_above_hull_meV_per_atom": 10, "magnetic_order": "none"}, "notes_on_the_results": {"notes": ["Every transition is moved up by 0.15 eV, which makes the least direct gap 1.09 eV, as in HSE06. The band gap in HSE06 is 1.03 eV, and without phonons nothing is absorbed between the two.", "The transition across r²SCAN's least direct gap, at the zone-boundary point k = (0, 1, 0), is weak: its Kane energy 2|p|²/m is 0.96 eV, as a mean over polarisations (0.00 along a, 2.9 along b and 0.00 along c). The first transition at that point whose mean Kane energy is 1 eV or more lies 0.46 eV higher.", "Direct absorption that is under 1 per μm, but can still matter in a thick piece, begins at the least direct gap of 1.09 eV.", "Some polarisation reaches 1 per μm at 1.12 eV, and at 1.66 eV all of them do, a spread of 0.54 eV. By axis, it is first reached at 1.41 eV along a, 1.12 eV along b and 1.66 eV along c.", "Up to 8 eV, the mean ε₂, smoothed by 0.1 eV, has a peak of 18 at 2.5 eV.", "Light of 589 nm lies above the direct gap, so the index there is the real part of a complex one, which we haven't tested and which can change fast with the wavelength. The mean index doesn't rise from 656 nm to 486, where it is 4.07 and 3.60, so it has no Abbe number.", "Sunlight (AM1.5G) offers 46.7 mA/cm² above the band gap of 1.03 eV, of which a film 500 nm thick on a mirror, with no reflection at its front, absorbs 37.4 by direct transitions. With only the radiative loss of a perfect absorber with that gap, a film's efficiency would be 25.2%.", "Spin–orbit coupling, which is left out, narrows the least direct gap by 0.19 eV, and may move the onsets by as much.", "The remaining notes are on the crystal's structure and ground state.", "At its size, the gap in r²SCAN is typically 20 to 40% too narrow, by our tests, and can be under half the real one."]}, "run_times": {"this_property": ["HSE06 single point with band energies (8 atoms, 105 k-points, bands at 10 k-points): 51 s on 16 vCPUs (Intel Xeon).", "r²SCAN single point with independent-particle optics (8 atoms, 150 k-points, 75-point k-mesh for the optics, 90 bands, k·p interpolation between the k-points): 94 s on 4 vCPUs (Intel Xeon).", "r²SCAN single point with independent-particle optics (8 atoms, 150 k-points, 1 k-point for the optics, 13 empty bands): 40 s on 4 vCPUs (Intel Xeon).", "Together these used 23 vCPU-minutes."]}}